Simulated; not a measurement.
{"formula": "ZrAuAl", "space_group": "P6_3mc", "property": "relaxed structure and formation energy", "method": {"name": "r²SCAN", "program": "our DFT code", "known_error": "On alloys and other crystals with few anions or none in our tests, it missed measured formation enthalpies by 0.05 eV per atom and volumes by 1.5% on average. Its competing phases and elements may have used one too. Put on one zero, their energies agreed within 0.13 meV per atom in nine of ten, but about one magnetic run in fifty ended in another state."}, "notes": ["A learned potential took the relaxation's first steps, and DFT finished it. No distortion of lower symmetry was looked for, except any that an order of spins or orbitals brings, so the crystal may be unstable against one.", "The values with spin–orbit coupling rest on a further run, with no atom moved. All the others leave it out. In our tests on six compounds, our DFT code and VASP differed by 0.01 eV per atom on average in the coupling's effect on the formation energy.", "The hull is built from a list of measured and predicted phases of these elements, in the same method. Most of those were relaxed by a learned potential and then loosely by DFT, which in a few left the potential's cell as it was.", "In our tests the cohesive energies of 22 transition metals missed by 0.4 eV per atom on average, and a compound carries its elements' errors in proportion.", "The states at the Fermi level are averaged over about 0.1 eV.", "The formation energy is relative to ω-Zr (lower in r²SCAN than its usual form), fcc Au and fcc Al."], "structure": {"cell": {"a": 4.405, "c": 6.7}, "sites": [["Zr", "2a", 0, 0, 0], ["Au", "2b", "1/3", "2/3", 0.1871], ["Al", "2b", "1/3", "2/3", 0.7705]], "relaxed_in": "r²SCAN", "before_relaxation": {"source": "a calculated one, made by putting other elements into a structure from the Materials Project or the Crystallography Open Database and relaxing it with the learned potential PET-OMat", "space_group": "P6_3mc", "cell": {"a": 4.439, "c": 6.656}, "sites": [["Zr", "2a", 0, 0, 0], ["Au", "2b", "1/3", "2/3", 0.1917], ["Al", "2b", "1/3", "2/3", 0.7713]]}}, "values": {"formation_energy_eV_per_atom": -0.701, "energy_above_hull_meV_per_atom": 0, "cohesive_energy_eV_per_atom": 4.94, "band_gap_eV": 0.0, "states_at_fermi_level_per_eV_per_atom": 0.26, "unenhanced_sommerfeld_coefficient_mJ_per_K2_per_mol_of_atoms": 0.61, "density_g_per_cm3": 9.3, "volume_Å3_per_atom": 18.77, "magnetic_order": "none", "formation_energy_with_spin_orbit_eV_per_atom": -0.739, "band_gap_with_spin_orbit_eV": 0.0, "states_at_fermi_level_with_spin_orbit_per_eV_per_atom": 0.26, "dimensions_of_bonding": 3, "is_polar": true, "nearest_neighbours_Å": {"Au–Al": 2.6, "Zr–Au": 2.84}, "neighbours": {"Zr": "6 Au (3 at 2.84 and 3 at 3.30 Å), 6 Al (3 at 2.97 and 3 at 3.12 Å) and 2 Zr at 3.35 Å", "Au": "4 Al (3 at 2.60 and 1 at 2.79 Å) and 6 Zr (3 at 2.84 and 3 at 3.30 Å)", "Al": "4 Au (3 at 2.60 and 1 at 2.79 Å) and 6 Zr (3 at 2.97 and 3 at 3.12 Å)"}, "lowest_mixture_of_other_formulas": [{"formula": "Zr2AuAl3", "space_group": "R-3m", "share_of_atoms": 0.667, "formation_energy_eV_per_atom": -0.683, "structure_is_by_analogy": true}, {"formula": "ZrAu2", "space_group": "I4/mmm", "share_of_atoms": 0.333, "formation_energy_eV_per_atom": -0.637, "structure_is_from": "the Materials Project"}], "energy_above_that_mixture_meV_per_atom": -33}, "notes_on_the_results": {"notes": ["Another structure of this formula, one from Alexandria in space group Pnma, lies 12 meV per atom above the crystal.", "No lower state came from starting with parallel spins.", "It has no gap, as the valence and conduction bands overlap, by at least 0.56 eV.", "With spin–orbit coupling it has no gap, as the valence and conduction bands overlap by at least 0.58 eV. Without it there is none, as they overlap by at least 0.56 eV. The two overlaps come from different k-points, so a change in them needn't all be the coupling's."]}, "run_times": {"relaxation_and_ground_state": ["The learned potential PET-MAD, first guess at the structure, which DFT may not use (6 atoms): 12 s on 4 vCPUs (Intel Xeon).", "Our DFT code, r²SCAN single point, 5 runs (6 atoms): from 8 s (384 k-points, light settings) to 16 s (384 k-points, spin-polarised, light settings) on 4 vCPUs (AMD EPYC), summing to 59 s.", "Our DFT code, r²SCAN relaxation (6 atoms, 486 k-points, 4 steps): 13 s on 4 vCPUs (AMD EPYC).", "Our DFT code, r²SCAN single point with band energies, 3 runs (6 atoms, 486 k-points): from 10 s (bands at 6 k-points) to 24 s (bands at 174 k-points) on 4 vCPUs (AMD EPYC), summing to 46 s.", "Our DFT code, r²SCAN single point with band energies (6 atoms, 486 k-points, bands at 473 k-points): 14 s on 16 vCPUs (AMD EPYC).", "Our DFT code, r²SCAN single point with density of states (6 atoms, 245 k-points, 1,960-point k-mesh for the density of states): 16 s on 4 vCPUs (AMD EPYC).", "Our DFT code, r²SCAN+SOC single point with density of states (6 atoms, 245 k-points, 1,960-point k-mesh for the density of states): 17 s on 16 vCPUs (AMD EPYC).", "Our DFT code, r²SCAN+SOC single point with band energies (6 atoms, 245 k-points, bands at 11 k-points): 21 s on 4 vCPUs (AMD EPYC).", "Together these used 19 vCPU-minutes."]}}